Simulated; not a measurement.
{"formula": "VSbO5", "space_group": "C2/c", "property": "lattice thermal conductivity", "of": {"temperature_K": 600}, "method": {"name": "the phonons' Boltzmann equation with three-phonon, four-phonon and isotope scattering, and wave-like tunnelling between branches, on forces from r²SCAN", "program": "The DFT code, phono3py 4.13 and FourPhonon 1.3, with our own scripts for the force constants", "known_error": "In our test of r²SCAN near 300 K on 7 crystals with such strongly damped phonons, it was typically a factor of 1.4 from the measured value, and mostly too low. Our tests had no runs at half the displacements."}, "notes": ["The crystal is taken as perfectly ordered, and any mixing of its elements on one kind of site, as in a solid solution, would usually lower the conductivity, and greatly if their masses differ widely.", "The conductivity is a mean over directions, for the perfect lattice as it is at 0 K, whether or not that survives to this temperature.", "The force constants were fitted to the forces in 100 randomly displaced supercells, with Born charges found by perturbation theory with r²SCAN.", "The strongest bonds set the cubic forces' share, which says little of a loosely held atom.", "The carriers' medians are weighted by the heat that each mode carries, and that of the free path needn't be the product of the other two. These medians follow whichever modes still carry the heat, so more scattering can raise them.", "Branches are counted from the lowest at each wavevector.", "The phonons' mesh has 490 wavevectors, and a listed mode's share of the heat is that of all its equivalent wavevectors together. The modes nearest Γ also stand for the longer waves that the mesh misses, so their shares, and those of the lowest frequencies, depend on the mesh. The four-phonon rates are sampled at random, so the lifetime and share of a mode that is scattered mostly that way can be far off.", "Tunnelling between branches is in the conductivity, and is left out of the shares of the heat and of the medians.", "An element's sites are numbered in the order in which the structure lists them.", "Wavevectors q are in the reciprocal axes of the conventional cell.", "The values leave out spin–orbit coupling.", "The remaining notes are on the crystal's structure and ground state.", "In our tests on thirteen oxides of pentavalent V, the gap in r²SCAN was from 13% narrower than the measured one to 30% wider, and more often wider."], "caution": "Some of these results are doubtful; see the notes after them.", "structure": {"cell": {"a": 7.085, "b": 8.637, "c": 7.204, "beta": 113.9}, "sites": [["V", "4e", 0, 0.3366, 0.25], ["Sb", "4a", 0, 0, 0], ["O", "4e", 0, 0.9219, 0.25], ["O", "8f", 0.0769, 0.2147, 0.1091], ["O", "8f", 0.202, 0.4481, 0.406]], "relaxed_in": "r²SCAN", "starting_structure": "a calculated one, made by putting other elements into a structure from the Materials Project or the Crystallography Open Database and relaxing it with the learned potential PET-OMat"}, "values": {"conductivity_W_per_m_K": 2.4, "conductivity_by_axis_W_per_m_K": {"a": 2.3, "b": 1.8, "c": 2.8}, "principal_conductivities_W_per_m_K": [1.8, 2.3, 3.1], "isotopically_pure_conductivity_W_per_m_K": 2.4, "conductivity_in_100_nm_grains_W_per_m_K": 2.2, "conductivity_by_axis_within_one_100_nm_grain_W_per_m_K": {"a": 2.2, "b": 1.7, "c": 2.5}, "frequency_below_which_heat_is_carried_in_100_nm_grains_cm-1": {"50%": 89, "90%": 305}, "percent_of_heat_by_the_lowest_three_branches_in_100_nm_grains": 50, "lattice_thermal_diffusivity_mm2_per_s": 0.92, "isochoric_heat_capacity_MJ_per_m3_K": 2.58, "heat_carriers": {"median_free_path_nm": 4.4, "median_speed_km_per_s": 2.8, "median_lifetime_ps": 1.6, "percent_of_heat_capacity_that_carries_half_the_heat": 2.9}, "frequency_below_which_heat_is_carried_cm-1": {"50%": 83, "90%": 297}, "percent_of_heat_by_frequency_cm-1": {"0 to 50": 24, "50 to 100": 35, "100 to 150": 17, "150 to 200": 6, "200 to 250": 5, "250 to 300": 4, "300 to 350": 3, "350 to 400": 0, "400 to 450": 1, "over 450": 5}, "percent_of_heat_by_branch": {"1": 23, "2": 21, "3": 9, "4": 14, "5": 4, "6": 4, "7 to 42": 26}, "modes_that_carry_the_most_heat": [{"branch": 2, "at": "q = (0, 0, 1/7)", "equivalent_wavevectors": 2, "frequency_cm-1": 31, "speed_km_per_s": 4.9, "lifetime_ps": 11, "percent_of_heat": 2.2}, {"branch": 4, "at": "q = (1/7, 0, −1/7)", "equivalent_wavevectors": 2, "frequency_cm-1": 47, "speed_km_per_s": 6.5, "lifetime_ps": 4.8, "percent_of_heat": 1.7}, {"branch": 1, "at": "q = (1/7, 0, −1/7)", "equivalent_wavevectors": 2, "frequency_cm-1": 21, "speed_km_per_s": 3.1, "lifetime_ps": 16, "percent_of_heat": 1.3}, {"branch": 2, "at": "q = (1/7, 0, −1/7)", "equivalent_wavevectors": 2, "frequency_cm-1": 23, "speed_km_per_s": 3.7, "lifetime_ps": 11, "percent_of_heat": 1.3}, {"branch": 4, "at": "q = (1/7, 0, 0)", "equivalent_wavevectors": 2, "frequency_cm-1": 46, "speed_km_per_s": 6.1, "lifetime_ps": 4.1, "percent_of_heat": 1.3}, {"branch": 1, "at": "q = (0, 1/5, 1/7)", "equivalent_wavevectors": 4, "frequency_cm-1": 31, "speed_km_per_s": 3.0, "lifetime_ps": 8.5, "percent_of_heat": 1.2}, {"branch": 1, "at": "q = (1/7, 1/5, −1/7)", "equivalent_wavevectors": 4, "frequency_cm-1": 25, "speed_km_per_s": 3.1, "lifetime_ps": 8.2, "percent_of_heat": 1.2}, {"branch": 4, "at": "q = (0, 0, 1/7)", "equivalent_wavevectors": 2, "frequency_cm-1": 50, "speed_km_per_s": 6.5, "lifetime_ps": 2.9, "percent_of_heat": 1.0}], "heat_capacity_weighted_anharmonic_linewidth_percent_of_frequency": 5.3, "cubic_forces_at_classical_thermal_displacements_percent_of_harmonic": 21, "four_phonon_percent_of_heat_carrying_phonons_scattering": 40, "tunnelling_percent_of_conductivity": 25}, "ground_state": {"method": "r²SCAN", "program": "dft", "energy_above_hull_meV_per_atom": 0, "magnetic_order": "none"}, "notes_on_the_results": {"notes": ["Each supercell was also run at half its displacements. The harmonic constants were fitted to the combination of both sets of forces in which the quartic ones cancel.", "The direction of the lowest principal value lies along b.", "The conductivity would be 73% higher without four-phonon scattering, and 2% lower in the relaxation-time approximation.", "Our own correction for the longest sound waves, which phono3py's mesh samples poorly, gives 6% of the conductivity.", "The grains' walls are taken to scatter every phonon. The conductivity in grains includes 0.60 W/(m K) of tunnelling, which was calculated again with the walls' scattering added to the modes' widths. The values by axis within one grain include tunnelling.", "Tunnelling isn't calculated again for the mean values without four-phonon scattering and with one isotope of each element, but is held at 0.60 W/(m K).", "By the fitted force constants, the lowest optical mode at Γ is 28 cm⁻¹, with 81% of its kinetic energy on O (48% on O3 and 22% on O2) and 19% on V; and the lowest mode of the waves that double the cell, at q = (1/2, 1/2, 0), is 47 cm⁻¹, with 56% of its kinetic energy on Sb and 34% on O (16% on O2 and 11% on O3). Under 40 cm⁻¹ the fit can be off by tens of cm⁻¹, and can hide a weak instability. A mode can be low because its atoms are heavy, so these shares needn't show which atom is held most loosely.", "At 600 K its phonons are strongly damped. Heat then also shifts their frequencies, which is left out, and can change the value by a third or more.", "A separate calculation of its harmonic spectrum, by frozen waves, found no imaginary mode at its own wavevectors."]}, "run_times": {"this_property": ["Drawing of randomly displaced supercells: 1 s on 4 vCPUs (AMD EPYC).", "r²SCAN single point, 80 runs: from 7 s (70 atoms, 4 k-points) to 19 s (70 atoms, 12 k-points) on 16 vCPUs (AMD EPYC), summing to 14 min.", "r²SCAN single point, 24 runs: from 15 s (56 atoms, 4 k-points) to 25 s (42 atoms, 2×2×2 k-mesh) on 4 vCPUs (AMD EPYC), summing to 8.3 min.", "r²SCAN DFPT permittivity and Born charges with their ground state (14 atoms, 100 k-points, further k-points of its own for the field's response): 13 s on 16 vCPUs (Intel Xeon).", "r²SCAN single point, 100 runs: from 14 s (56 atoms, 4 k-points) to 1.9 min (70 atoms, 6 k-points) on 4 vCPUs (Intel Xeon), summing to 96 min.", "phono3py and FourPhonon, phonon Boltzmann transport with three-phonon scattering and randomly sampled four-phonon processes, after a fit of force constants to given forces (14 atoms, 490 three-phonon q-points): 5.1 min on 16 vCPUs (Intel Xeon).", "Together these used 12 vCPU-hours."]}}